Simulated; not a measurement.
{"formula": "Rh2MnAl", "space_group": "Fm-3m", "property": "Bader charges", "method": {"name": "r²SCAN, with Bader's analysis of the density", "program": "our DFT code", "known_error": "In our tests on over 100 crystals, our DFT code's and VASP's mean charges of an element differed by 0.01 e in the median, and by about 0.3 e at most, in perchlorates, where our DFT code's match a calculation with all the electrons."}, "notes": ["A Bader charge is not an oxidation state: in a salt it's usually smaller, and in an alloy it also counts how the atoms share the space.", "Our own script averages the atoms' charges, and gives any maximum of the density on a bond between two like atoms of a non-metal or metalloid to those atoms.", "Electrons between the atoms, as in an electride, count as an atom's unless the density has a maximum there.", "The remaining notes are on the crystal's structure and ground state.", "r²SCAN can give a metal moments that are too large, or that the real one lacks, and can choose the wrong order."], "values": {"mean_charges_e": {"Rh": -1.4, "Mn": 0.86, "Al": 1.93}, "mean_basin_volumes_Å3": {"Rh": 19.3, "Mn": 9.9, "Al": 5.8}}, "structure": {"cell": {"a": 6.013}, "sites": [["Rh", "8c", 0.25, 0.25, 0.25], ["Mn", "4a", 0, 0, 0], ["Al", "4b", 0.5, 0.5, 0.5]], "relaxed_in": "r²SCAN", "starting_structure": "a calculated one from the Materials Project"}, "ground_state": {"method": "r²SCAN", "program": "our DFT code", "energy_above_hull_meV_per_atom": 0, "magnetic_order": "antiferromagnetic"}, "run_times": {"this_property": ["Our DFT code, r²SCAN single point with Bader charges (8 atoms, 2,048 k-points, spin-polarised): 32 s on 16 vCPUs (AMD EPYC)."]}}